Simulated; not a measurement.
{"formula": "Sr2Au3Zn5", "space_group": "Ibam", "property": "orbital make-up of the electronic states", "method": {"name": "r²SCAN, with Löwdin's projections of the states", "program": "our DFT code", "known_error": "In our tests on 61 crystals, our DFT code and VASP agreed within 0.05 eV on a centre and 1 point on a share nine times in ten, but another choice of orbitals often changes a share by 10 to 60% of itself, and typically moves a centre by 0.1 eV, or by 0.3 for an early metal's d and 0.7 for a metal's p."}, "notes": ["Our DFT code projects the states on free atoms' orbitals, made orthogonal by Löwdin's method, and our own script averages over energy, so counts and shares are approximate.", "A shell's centre is the mean energy of the middle 80% of its filled states, over all its element's atoms, and its marks are the means around their 10% and 90% points. Its count includes its share of the bonds, so a formally empty shell has one too.", "In our tests against measurement (in arXiv:1505.05245 and arXiv:2007.11150), r²SCAN put the d states of Zn and Cd 1.6 to 3.2 eV too high.", "Energies are from the Fermi level, and states are counted down to −12 eV, or −17 for Zn 3d. A shell may have gaps between its marks, so its centre is a mean and needn't be a level. Weight in a distant band can pull a mark far out, and the centre too.", "Densities of states are of both spins, and are converged to about 5%, except beside narrow peaks and in dips. Those at the Fermi level are averaged over about 0.1 eV, so beside a steep edge they take in its tail.", "The empty d shell of Sr is projected on for the shares, and not for the counts.", "The d shell of Sr is wide enough to take in part of the neighbours' states, so its weight at the Fermi level can be too high.", "These states are calculated without spin–orbit coupling, which would split Au 5d."], "caution": "Some of these results are doubtful; see the notes after them.", "structure": {"cell": {"a": 10.646, "b": 12.513, "c": 6.276}, "sites": [["Sr", "8j", 0.2345, 0.1258, 0], ["Au", "4a", 0, 0, 0.25], ["Au", "8j", 0.1485, 0.3844, 0], ["Zn", "4b", 0.5, 0, 0.25], ["Zn", "8g", 0, 0.2738, 0.25], ["Zn", "8j", 0.1096, 0.8606, 0]], "relaxed_in": "r²SCAN", "starting_structure": "a calculated one from the Alexandria database"}, "values": {"filled_shells": {"Au 5d": {"electrons_per_atom": 9.8, "centre_eV": -4.85, "lower_mark_eV": -6.3, "upper_mark_eV": -4.0}, "Zn 3d": {"electrons_per_atom": 10.0, "centre_eV": -7.5, "lower_mark_eV": -7.8, "upper_mark_eV": -6.8}}, "states_at_the_fermi_level_per_eV_per_atom": 0.43, "mean_states_per_eV_per_atom_in_ranges_from_the_fermi_level": {"−1.5 to 0 eV": 0.33, "−0.3 to 0 eV": 0.43, "0 to 0.3 eV": 0.42, "0 to 1.5 eV": 0.42}, "shares_at_the_fermi_level_percent": {"Sr 4d": 30, "Au 5d": 4, "Zn 3d": 1, "the rest": 66}, "states_at_the_fermi_level_per_eV_per_atom_of_its_element": {"Sr 4d": 0.64, "Au 5d": 0.052, "Zn 3d": 0.006}}, "ground_state": {"method": "r²SCAN", "program": "our DFT code", "energy_above_hull_meV_per_atom": 17, "magnetic_order": "none"}, "notes_on_the_results": {"notes": ["Within 1.5 eV of the Fermi level the density of states, per eV and atom and averaged over about 0.1 eV, is highest (0.47) at +0.35 eV. Within 1.5 eV of the Fermi level it is lowest (0.21) at the lower end of that range.", "The rest of the states lies in shells that aren't named, such as most elements' outer s, or in no orbital, as between the atoms. At the Fermi level it is so large that the named shells are a poor description. Most metals' empty p shells aren't projected on, so their neighbours' counts and shares take in part of that weight."]}, "run_times": {"this_property": ["Our DFT code, r²SCAN single point with density of states, 2 runs (20 atoms, 7×7×7 k-mesh, 12×12×12 k-mesh for the density of states): 82 s to 2.4 min each on 16 vCPUs.", "Of these, the runs added for the analysis of the shells (methods run: r²SCAN) used 39 vCPU-minutes.", "Of these, the runs added for the analysis of the Fermi level (methods run: r²SCAN) used 22 vCPU-minutes.", "A calculation may also rest on runs that weren't added for it."]}}